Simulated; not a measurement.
{"formula": "Cs2Mg3ScF12", "space_group": "R-3m", "property": "magnetocrystalline anisotropy and orbital moments", "method": {"name": "r²SCAN with spin–orbit coupling, by second variation with a local stand-in for r²SCAN's exchange–correlation kernel in the spins' response", "program": "dft", "known_error": "On 20 ferromagnetic metals in our tests, given their measured structures and orders, it had the measured easy direction for 15 and the anisotropy constant within a factor of two for 10, but another order can reverse its sign."}, "notes": ["These values belong to the calculated collinear order, which may well not be the real one, and another order would have others.", "The finest k-mesh has 1,000 points, with 159 empty bands and a smearing of 0.1 eV.", "An element's sites are numbered as they come in the structure.", "The remaining notes are on the crystal's structure and ground state.", "r²SCAN can give a metal moments that are too large, or that the real one lacks, and can choose the wrong order."], "caution": "The crystal's structure or ground state is in some doubt; see the notes after the results.", "values": {"anisotropy_constant_MJ_per_m3": null}, "structure": {"cell": {"a": 7.348, "c": 18.318}, "sites": [["Cs", "6c", 0, 0, 0.3774], ["Mg", "9d", 0.5, 0, 0.5], ["Sc", "3a", 0, 0, 0], ["F", "18h", 0.1278, 0.8722, 0.1878], ["F", "18h", 0.1309, 0.8691, 0.9386]], "relaxed_in": "r²SCAN", "starting_structure": "a calculated one from the Alexandria database"}, "ground_state": {"method": "r²SCAN", "program": "dft", "energy_above_hull_meV_per_atom": 30, "magnetic_order": "ferromagnetic", "kind_of_order_is_decided_in_this_method": false}, "notes_on_the_results": {"notes": ["None of the figures below is given as a value, since it is an oxide or a halide that comes out as a metal, which is often false and then spoils the anisotropy.", "Spin–orbit coupling is added to the collinear state by second variation. In r²SCAN the spin moments within atomic spheres are F1 0.15 μB.", "The easy axis comes out as c. Spins at right angles to it, along a, cost 0.0113 meV per magnetic atom more, so K = 0.0380 MJ/m³, to within about 0.0055 from the k-points and their smearing.", "Orbital moments within atomic spheres, in second variation, with the spins along c and then along a, and positive where parallel to the atom's spin: F1 0.003 and 0.004 μB.", "The remaining notes are on the crystal's structure and ground state.", "The magnetic order is undecided, since a rougher run with opposed spins, which are slight within the atomic spheres, ended near or below parallel spins and wasn't followed up.", "The ground state's Fermi level lies about 0.1 eV below a gap of about 7.5 eV, with 1 hole between them for every 18 atoms. The crystal's carriers and moments are those of holes in its anions' p bands. A functional without exact exchange spreads such holes too far, and so can a hybrid on the same symmetric structure. A real crystal would probably trap them, on single anions or in bonds between two, and not be a magnetic metal."]}, "run_times": {"this_property": ["r²SCAN single point with force-theorem magnetic anisotropy, 2 runs (18 atoms, 5×5×5 k-mesh, spin-polarised): 53 s and 1.7 min (10×10×10 k-mesh for the non-self-consistent bands) on 16 vCPUs (Intel Xeon).", "pymatgen, Ewald sums of magnetic dipoles: 1 s on 4 vCPUs (Intel Xeon).", "Together these used 41 vCPU-minutes."]}}